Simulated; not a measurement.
{"formula": "SrAl2O4", "space_group": "P2_1", "property": "relaxed structure and ground state", "method": {"name": "LAK", "program": "VASP 6.6.1", "in_general": "The crystal is relaxed with density functional theory in VASP, a plane-wave PAW code, using LAK, a meta-GGA functional, with spin. DFT starts from a learned potential's guess (PET-MAD or PET-OMat) where that lies near the starting structure, and from the starting structure too where the guess goes far. A few collinear magnetic orders are tried wherever a moment survives, and the relaxation keeps the starting symmetry unless such an order lowers it. All this is at 0 K, for perfectly ordered crystals, without zero-point energy, spin–orbit coupling, a Hubbard U or long-range dispersion forces. VASP gives the energies, forces and stresses, and our own optimiser moves the atoms and the cell, with the stress corrected for the finite cutoff."}, "values": {"volume_Å3_per_atom": 13.9, "density_g_per_cm3": 3.51, "formation_energy_eV_per_atom": -3.327, "band_gap_eV": 4.8, "least_direct_gap_eV": 4.89, "magnetic_order": "none"}, "structure": {"cell": {"a": 5.188, "b": 8.853, "c": 8.486, "beta": 93.46}, "sites": [["Sr", "2a", 0.1999, 0, 0.0296], ["Sr", "2a", 0.2512, 0.9927, 0.4903], ["Al", "2a", 0.2014, 0.3233, 0.3196], ["Al", "2a", 0.2235, 0.3251, 0.7079], ["Al", "2a", 0.271, 0.6551, 0.1997], ["Al", "2a", 0.2882, 0.6623, 0.8096], ["O", "2a", 0.0617, 0.1989, 0.8263], ["O", "2a", 0.0975, 0.827, 0.792], ["O", "2a", 0.1045, 0.5092, 0.7326], ["O", "2a", 0.1228, 0.2766, 0.5128], ["O", "2a", 0.3446, 0.5025, 0.3258], ["O", "2a", 0.3511, 0.6081, 0.0078], ["O", "2a", 0.408, 0.1776, 0.2672], ["O", "2a", 0.437, 0.8211, 0.2632]], "relaxed_in": "LAK", "starting_structure": "a measured one from the Crystallography Open Database", "before_relaxation": {"space_group": "P2_1", "cell": {"a": 5.163, "b": 8.816, "c": 8.447, "beta": 93.42}, "sites": [["Sr", "2a", 0.202, 0, 0.0292], ["Sr", "2a", 0.2507, 0.9929, 0.4905], ["Al", "2a", 0.2025, 0.3222, 0.3191], ["Al", "2a", 0.2236, 0.3244, 0.7087], ["Al", "2a", 0.2713, 0.6535, 0.2003], ["Al", "2a", 0.2842, 0.6615, 0.8105], ["O", "2a", 0.064, 0.1959, 0.826], ["O", "2a", 0.094, 0.8239, 0.794], ["O", "2a", 0.102, 0.5089, 0.735], ["O", "2a", 0.124, 0.2739, 0.513], ["O", "2a", 0.345, 0.4999, 0.327], ["O", "2a", 0.349, 0.6049, 0.01], ["O", "2a", 0.411, 0.1769, 0.264], ["O", "2a", 0.436, 0.8189, 0.265]]}}, "measured": ["Measured at an unlisted temperature: a = 5.163 Å, b = 8.816 Å, c = 8.447 Å and β = 93.42° (Zeitschrift für anorganische und allgemeine Chemie, 1981; COD 2002284). The relaxed volume is 1.4% larger. In the measured cell, the relaxed fractional coordinates put every atom within 0.04 Å of its measured place."], "notes_on_the_results": {"notes": ["Relaxed SrAl₂O₄: space group P2_1, 28 atoms in the primitive cell, 13.90 Å³ per atom, 3.51 g/cm³", "Neighbours: Sr1 has 8 O at 2.54 to 3.26 Å and 4 Al at 3.25 to 3.39 Å [2 more O at 3.56 to 3.65 Å]. Sr2 has 7 O (6 at 2.54 to 2.72 and 1 at 3.10 Å) [2 more O at 3.55 to 3.57 Å]. Al1, Al2, Al3 and Al4 have 4 O at 1.75 to 1.77 Å [AlO₄ tetrahedron, angles 102 to 115°]. O1, O2 and O6 have 2 Al at 1.75 to 1.77 Å (120 to 141° apart) and 2 Sr (1 at 2.54 to 2.56 and 1 at 3.01 to 3.26 Å). O3, O4, O7 and O8 have 2 Al at 1.75 to 1.77 Å (121 to 138° apart) and 2 Sr at 2.57 to 2.77 Å. O5 has 2 Al at 1.75 Å (127° apart) and 1 Sr at 2.54 Å. The shortest Al–Al distance is 3.06 Å and Sr–Sr 3.90 Å.", "Formation energy: −3.327 eV per atom, from fcc Sr (space group Fm-3m), fcc Al (space group Fm-3m) and O₂ molecules.", "Magnetism: no moments survive from a start with parallel spins.", "Band gap (LAK): 4.80 eV, indirect, from the zone-boundary point k = (0.5, 0, 0) to Γ. The least direct gap is 4.89 eV, at Γ. Here k is in the reciprocal axes of the conventional cell."]}, "run_times": {"this_calculation": ["The learned potential PET-MAD, first guess at the structure, which DFT may not use (28 atoms): 14 s on 4 vCPUs (Intel Xeon).", "VASP, LAK single point (28 atoms, 12 k-points, spin-polarised, light settings): 6.2 min on 4 vCPUs (Intel Xeon).", "VASP, LAK single point (28 atoms, 54 k-points): 4.2 min on 16 vCPUs (AMD EPYC).", "The learned potential PET-OMat, finite-difference Hessian to precondition DFT's relaxation (28 atoms): 14 s on 4 vCPUs (Intel Xeon).", "VASP, LAK relaxation (28 atoms, 12 k-points, 5 steps): 8.9 min on 16 vCPUs (AMD EPYC).", "VASP, LAK single point with band energies (28 atoms, 24 k-points, bands at 87 k-points): 14 min on 16 vCPUs (AMD EPYC).", "Together these used 7.6 vCPU-hours."]}}